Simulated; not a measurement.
{"formula": "VFeGe", "space_group": "Ima2", "property": "magnetic ground state among collinear orders", "method": {"name": "r²SCAN", "program": "dft", "known_error": "On metals of V to Ni other than oxides and halides in our tests, it told rightly whether a magnet has a net moment or is an antiferromagnet in 82 of 96, made strong magnets' net moments 14% too large on average, and gave moments to 13 of 22 that have no magnetic order. Its competing phases and elements may have used any of our builds. Put on one zero, their energies agreed within 0.13 meV per atom in nine of ten, but about one magnetic run in fifty ended in another state."}, "notes": ["The moments are spins alone, and a site's is that within a sphere whose radius is about 0.4 of its atom's shortest bond.", "A label such as V1 counts that element's sites, in the structure's order.", "r²SCAN puts the magnetic metals Cr, Fe and Co too low in energy beside many of their compounds, so one that has been made can seem unstable, most of all where that element is among its competing phases.", "Plain r²SCAN's moments in the antiferromagnetic metals that we tested were about right where the measured ones are large, but 1 to 2 μB too high where those are about 2 μB or less. Plain r²SCAN also gives moments, small or large, to many metals that have no magnetic order."], "caution": "Some of these results are doubtful; see the notes after them.", "values": {"magnetic_order": "antiferromagnetic", "kind_of_order_is_decided_in_this_method": true, "net_moment_μB_per_formula_unit": 0.0, "site_moments_μB": {"V1": [0.4, -0.4], "V2": [1.23, -1.23], "V3": [0.48, -0.48], "Fe1": [2.51, -2.51], "Fe2": [2.37, -2.37], "Ge1": [0.06, -0.06]}, "list_of_orders": [{"order": "the ground state's order (spins opposed in all of the Fe2–V3 pairs at 2.54 Å, none of the Fe2–Fe2 pairs at 2.56 Å, all of the Fe1–V3 pairs at 2.65 Å, none of the Fe2–V1 pairs at 2.66 Å and none of the Fe2–V3 pairs at 2.67 Å)", "energy_meV_per_magnetic_atom": -26}, {"order": "spins opposed in all of the Fe2–V3 pairs at 2.54 Å, none of the Fe2–Fe2 pairs at 2.56 Å, all of the Fe1–V3 pairs at 2.65 Å, all of the Fe2–V1 pairs at 2.66 Å and all of the Fe2–V3 pairs at 2.67 Å (0.5 to 1.1 μB on V)", "energy_meV_per_magnetic_atom": 0}, {"order": "spins opposed in all of the Fe2–V3 pairs at 2.54 Å, none of the Fe2–Fe2 pairs at 2.56 Å, half of the Fe1–V3 pairs at 2.65 Å, all of the Fe2–V1 pairs at 2.66 Å and none of the Fe2–V3 pairs at 2.67 Å", "energy_meV_per_magnetic_atom": 9.6}]}, "structure": {"cell": {"a": 6.897, "b": 10.829, "c": 6.377}, "sites": [["V", "4b", 0.25, 0.0064, 0], ["V", "4b", 0.25, 0.2279, 0.3475], ["V", "4b", 0.25, 0.6902, 0.8816], ["Fe", "4a", 0, 0, 0.3412], ["Fe", "8c", 0.06, 0.6277, 0.2077], ["Ge", "4b", 0.25, 0.05, 0.5997], ["Ge", "8c", 0.009, 0.6647, 0.5784]], "relaxed_in": "r²SCAN", "starting_structure": "a calculated one from the Alexandria database"}, "ground_state": {"method": "r²SCAN", "program": "dft", "energy_above_hull_meV_per_atom": 56}, "notes_on_the_results": {"notes": ["By their coarse meshes of k-points, the list's energies can be several meV off.", "Another structure of this formula, one built by analogy with a form of VNiGe, in space group Pnma, lies 5 meV per atom below the crystal.", "Spins are parallel out to 2.75 Å, and opposed in all of the Fe2–V2 pairs at 2.79 Å and in none of the Fe2–Fe2 pairs at 2.89 Å. That leaves out the V atoms with smaller moments.", "This is the lowest state found from 93 collinear starts. The list's distances and energies, per magnetic atom, are from rougher runs with fewer k-points, on the structure relaxed from parallel spins. With the two compared states relaxed and with the full k-points, this state lies 37 meV per magnetic atom below the state that parallel spins led to. Some spins of a parallel start turned over by themselves, so there is no relaxed parallel state to compare with. The list leaves out further states, from +19.5 up. The atoms that count as magnetic here are 1/3 of the V and all of the Fe."]}}